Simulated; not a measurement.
{"material": "monolayer WSe₂ on NiAl(110)", "family": "contacts to monolayer semiconductors", "design": {"channel": "WSe2", "contact": "NiAl", "face": null}, "system": "monolayer WSe₂ on NiAl(110)", "channel": "WSe₂", "contact": "NiAl", "contact_structure": "B2", "contact_face": "(110)", "method": "One unstrained sheet on a slab of the contact, relaxed in r²SCAN+rVV10 by our DFT code, with 0.1 eV of Gaussian smearing, from a structure that the learned potential PET-MAD had chosen and relaxed. The free sheet's HSE06 band edges, with spin–orbit shifts from r²SCAN in VASP, are placed by the electrostatic potential at the sheet's innermost atoms. The values are the cells' weighted mean.", "check_against_measurements": {"summary": "Against published spectra of 18 monolayers on clean conductors (such as those of Bruix et al.), hole barriers were 0.20 eV off (root mean square, and 0.64 at worst), and the change from one channel to another 0.13 eV off, while three monolayer transistors' electron barriers (Xing et al. and Liu et al.) were 0.16 to 0.63 eV under the calculated ones. The change from one contact to another is much less sure: in those spectra it was 0.23 eV off, no better than predicting no change (0.20), and in devices, mostly of thicker flakes that were calculated as one sheet, it was 0.34 eV off against 0.42, a gain that rests on one laboratory's series, with only 5 of 14 large calculated changes measured at half their size or more. One more measured contact gave no result, as its relaxation didn't settle. A later comparison, with one spectrum each of MoSSe, WSSe, PtTe₂, phosphorene, arsenene and PbI₂ (such as that of Sakano et al.), was worse: their hole barriers were 0.38 eV off (0.73 for phosphorene), and a change of channel 0.41 eV, against 0.73 for predicting none. Beyond those, only the dichalcogenides of Mo and W, PtSe₂, InSe and GaSe were compared. The other properties, the metallic compounds and most of the other contacts weren't.", "properties": {"electron barrier": {"bar": "missed, with an error of 0.23 eV in a change of contact in spectra, against 0.20 for predicting no change, though it met the bar in devices and, over all the spectra, for a change of channel", "least_change_taken_as_resolved": "0.45 eV"}, "hole barrier": {"bar": "missed, with an error of 0.23 eV in a change of contact in spectra, against 0.20 for predicting no change, though it met the bar in devices and, over all the spectra, for a change of channel", "least_change_taken_as_resolved": "0.45 eV"}}, "failed": {"a barrier's change between two contacts, against spectra": "an error in a change of 0.23 eV, against a bar of 0.40 and 0.20 for predicting no change, though it beat that against devices"}}, "limits": "This is an ideal, clean and static contact to an undoped sheet, unlike a metal that is evaporated straight onto one. The free sheet's edges are moved rigidly, which leaves out the contact's screening of the gap and the mixing of their states. Barriers read from transistors can be far lower. Only pure Fe, Co and Ni have spin, and no charge density wave is looked for. The sheet can shift one thin slab's work function by up to about 0.3 eV.", "caution": "Some of these results are doubtful; see the notes after them.", "definitions": "The electron barrier is the sheet's conduction edge less the Fermi level, and the hole barrier the Fermi level less its valence edge. The spacing is between the two facing planes of atoms. The work of separation parts the two without letting either relax.", "free_sheet": {"structure": "2H", "lattice_A": [3.299, 3.299], "ionisation_energy_eV": 5.229, "electron_affinity_eV": 3.48}, "values": {"electron_barrier_eV": 0.712, "hole_barrier_eV": 1.038, "work_function_of_slab_underside_eV": 4.893, "vacuum_level_change_on_adding_sheet_eV": -0.678, "rigid_work_of_separation_J_per_m2": 0.595, "spacing_between_outer_planes_A": 2.573}, "cells": [{"contact_thickness": "5 planes", "contact_strains": [0.0206, -0.0001], "area_A2": 47.12, "weight": 0.5, "values": {"electron_barrier_eV": 0.706, "hole_barrier_eV": 1.044, "work_function_of_slab_underside_eV": 4.884, "vacuum_level_change_on_adding_sheet_eV": -0.676, "rigid_work_of_separation_J_per_m2": 0.619, "spacing_between_outer_planes_A": 2.576}, "largest_force_eV_per_A": 0.02, "structure_from_learned_potential": {"cell_A": [[0.0, 5.714, 0.0], [-8.247, -2.857, 0.0], [0.0, 0.0, 28.17]], "symbols": ["W", "Se", "Se", "W", "Se", "Se", "W", "Se", "Se", "W", "Se", "Se", "W", "Se", "Se", "Al", "Al", "Al", "Al", "Ni", "Ni", "Ni", "Ni", "Al", "Al", "Al", "Al", "Ni", "Ni", "Ni", "Ni", "Al", "Al", "Al", "Al", "Ni", "Ni", "Ni", "Ni", "Al", "Al", "Al", "Al", "Ni", "Ni", "Ni", "Ni", "Al", "Al", "Al", "Al", "Ni", "Ni", "Ni", "Ni"], "positions_A": [[-8.201, 2.421, 19.47], [-8.199, 4.333, 21.152], [-8.199, 4.358, 17.86], [-4.902, 2.431, 19.493], [-4.902, 4.34, 21.169], [-4.912, 4.338, 17.847], [-6.546, 5.309, 19.494], [-6.556, 7.205, 21.168], [-6.526, 7.194, 17.793], [-1.608, 2.452, 19.496], [-1.594, 4.347, 21.17], [-1.629, 4.335, 17.796], [-3.249, 5.289, 19.497], [-3.251, 7.198, 21.17], [-3.235, 7.192, 17.845], [0.002, 0.028, 15.087], [-4.13, -0.0, 15.092], [0.003, 2.831, 15.1], [-4.115, 2.862, 15.091], [-2.1, 1.418, 15.062], [-6.219, 1.433, 15.202], [-2.016, 4.288, 15.186], [-6.15, -1.44, 15.051], [-6.185, 2.857, 13.142], [-2.062, 0.0, 13.142], [-6.185, 0.0, 13.142], [-2.062, 2.857, 13.142], [0.0, 1.428, 13.075], [-4.124, 1.428, 13.075], [0.0, 4.285, 13.075], [-4.124, -1.428, 13.075], [-4.124, 2.857, 11.084], [0.0, 0.0, 11.084], [-4.124, 0.0, 11.084], [0.0, 2.857, 11.084], [-6.185, -1.428, 11.094], [-2.062, 1.428, 11.094], [-6.185, 1.428, 11.094], [-2.062, 4.285, 11.094], [-2.062, 2.857, 9.055], [-6.185, 2.857, 9.055], [-2.062, 0.0, 9.055], [-6.185, 0.0, 9.055], [-4.124, -1.428, 9.104], [0.0, 1.428, 9.104], [-4.124, 1.428, 9.104], [0.0, 4.285, 9.104], [-8.247, 0.0, 7.0], [-4.124, 2.857, 7.0], [-8.247, 2.857, 7.0], [-4.124, 0.0, 7.0], [-2.062, 4.285, 7.129], [-6.185, -1.428, 7.129], [-2.062, 1.428, 7.129], [-6.185, 1.428, 7.129]]}, "structure_after_dft": {"cell_A": [[0.0, 5.714, 0.0], [-8.247, -2.857, 0.0], [0.0, 0.0, 28.17]], "symbols": ["W", "Se", "Se", "W", "Se", "Se", "W", "Se", "Se", "W", "Se", "Se", "W", "Se", "Se", "Al", "Al", "Al", "Al", "Ni", "Ni", "Ni", "Ni", "Al", "Al", "Al", "Al", "Ni", "Ni", "Ni", "Ni", "Al", "Al", "Al", "Al", "Ni", "Ni", "Ni", "Ni", "Al", "Al", "Al", "Al", "Ni", "Ni", "Ni", "Ni", "Al", "Al", "Al", "Al", "Ni", "Ni", "Ni", "Ni"], "positions_A": [[-8.195, 2.52, 19.369], [-8.192, 4.429, 21.055], [-8.192, 4.477, 17.745], [-4.887, 2.534, 19.396], [-4.894, 4.44, 21.07], [-4.925, 4.451, 17.726], [-6.536, 5.411, 19.41], [-6.546, 7.314, 21.059], [-6.508, 7.288, 17.687], [-1.604, 2.553, 19.411], [-1.592, 4.456, 21.062], [-1.638, 4.431, 17.688], [-3.248, 5.394, 19.401], [-3.245, 7.299, 21.073], [-3.204, 7.302, 17.719], [-0.001, 0.028, 15.078], [-4.135, -0.007, 15.09], [0.001, 2.822, 15.109], [-4.115, 2.858, 15.086], [-2.118, 1.412, 15.116], [-6.238, 1.442, 15.265], [-1.996, 4.298, 15.259], [-6.145, -1.446, 15.093], [-6.185, 2.857, 13.175], [-2.062, 0.0, 13.175], [-6.185, 0.0, 13.175], [-2.062, 2.857, 13.175], [0.0, 1.428, 13.104], [-4.124, 1.428, 13.104], [0.0, 4.285, 13.104], [-4.124, -1.428, 13.104], [-4.124, 2.857, 11.125], [0.0, 0.0, 11.125], [-4.124, 0.0, 11.125], [0.0, 2.857, 11.125], [-6.185, -1.428, 11.136], [-2.062, 1.428, 11.136], [-6.185, 1.428, 11.136], [-2.062, 4.285, 11.136], [-2.062, 2.857, 9.116], [-6.185, 2.857, 9.116], [-2.062, 0.0, 9.116], [-6.185, 0.0, 9.116], [-4.124, -1.428, 9.139], [0.0, 1.428, 9.139], [-4.124, 1.428, 9.139], [0.0, 4.285, 9.139], [-8.247, 0.0, 7.038], [-4.124, 2.857, 7.038], [-8.247, 2.857, 7.038], [-4.124, 0.0, 7.038], [-2.062, 4.285, 7.208], [-6.185, -1.428, 7.208], [-2.062, 1.428, 7.208], [-6.185, 1.428, 7.208]]}}, {"contact_thickness": "6 planes", "contact_strains": [0.0206, -0.0001], "area_A2": 47.12, "weight": 0.5, "values": {"electron_barrier_eV": 0.718, "hole_barrier_eV": 1.031, "work_function_of_slab_underside_eV": 4.902, "vacuum_level_change_on_adding_sheet_eV": -0.68, "rigid_work_of_separation_J_per_m2": 0.57, "spacing_between_outer_planes_A": 2.569}, "largest_force_eV_per_A": 0.018, "structure_from_learned_potential": {"cell_A": [[0.0, 5.714, 0.0], [-8.247, -2.857, 0.0], [0.0, 0.0, 30.191]], "symbols": ["W", "Se", "Se", "W", "Se", "Se", "W", "Se", "Se", "W", "Se", "Se", "W", "Se", "Se", "Al", "Al", "Al", "Al", "Ni", "Ni", "Ni", "Ni", "Al", "Al", "Al", "Al", "Ni", "Ni", "Ni", "Ni", "Al", "Al", "Al", "Al", "Ni", "Ni", "Ni", "Ni", "Al", "Al", "Al", "Al", "Ni", "Ni", "Ni", "Ni", "Al", "Al", "Al", "Al", "Ni", "Ni", "Ni", "Ni", "Al", "Al", "Al", "Al", "Ni", "Ni", "Ni", "Ni"], "positions_A": [[-6.605, 5.31, 21.517], [-6.616, 7.206, 23.19], [-6.585, 7.194, 19.818], [-3.31, 5.289, 21.516], [-3.311, 7.199, 23.191], [-3.297, 7.195, 19.869], [-4.962, 8.148, 21.516], [-4.961, 10.056, 23.191], [-4.974, 10.052, 19.867], [-0.013, 5.28, 21.492], [-0.013, 7.192, 23.174], [-0.012, 7.217, 19.881], [-1.668, 8.168, 21.517], [-1.655, 10.062, 23.19], [-1.687, 10.051, 19.815], [0.003, 0.028, 17.108], [-4.129, 0.002, 17.113], [0.002, 2.832, 17.121], [-4.114, 2.859, 17.113], [-2.096, 1.417, 17.076], [-6.222, 1.432, 17.211], [-2.02, 4.29, 17.217], [-6.146, -1.439, 17.079], [-6.185, 2.857, 15.164], [-2.062, 0.0, 15.164], [-6.185, 0.0, 15.164], [-2.062, 2.857, 15.164], [0.0, 1.428, 15.095], [-4.124, 1.428, 15.095], [0.0, 4.285, 15.095], [-4.124, -1.428, 15.095], [-4.124, 2.857, 13.1], [0.0, 0.0, 13.1], [-4.124, 0.0, 13.1], [0.0, 2.857, 13.1], [-6.185, -1.428, 13.126], [-2.062, 1.428, 13.126], [-6.185, 1.428, 13.126], [-2.062, 4.285, 13.126], [-2.062, 2.857, 11.096], [-6.185, 2.857, 11.096], [-2.062, 0.0, 11.096], [-6.185, 0.0, 11.096], [-4.124, -1.428, 11.077], [0.0, 1.428, 11.077], [-4.124, 1.428, 11.077], [0.0, 4.285, 11.077], [-8.247, 0.0, 9.049], [-4.124, 2.857, 9.049], [-8.247, 2.857, 9.049], [-4.124, 0.0, 9.049], [-2.062, 4.285, 9.106], [-6.185, -1.428, 9.106], [-2.062, 1.428, 9.106], [-6.185, 1.428, 9.106], [-6.185, 0.0, 7.0], [-2.062, 2.857, 7.0], [-6.185, 2.857, 7.0], [-2.062, 0.0, 7.0], [0.0, 4.285, 7.125], [-4.124, -1.428, 7.125], [0.0, 1.428, 7.125], [-4.124, 1.428, 7.125]]}, "structure_after_dft": {"cell_A": [[0.0, 5.714, 0.0], [-8.247, -2.857, 0.0], [0.0, 0.0, 30.191]], "symbols": ["W", "Se", "Se", "W", "Se", "Se", "W", "Se", "Se", "W", "Se", "Se", "W", "Se", "Se", "Al", "Al", "Al", "Al", "Ni", "Ni", "Ni", "Ni", "Al", "Al", "Al", "Al", "Ni", "Ni", "Ni", "Ni", "Al", "Al", "Al", "Al", "Ni", "Ni", "Ni", "Ni", "Al", "Al", "Al", "Al", "Ni", "Ni", "Ni", "Ni", "Al", "Al", "Al", "Al", "Ni", "Ni", "Ni", "Ni", "Al", "Al", "Al", "Al", "Ni", "Ni", "Ni", "Ni"], "positions_A": [[-6.594, 5.43, 21.413], [-6.61, 7.328, 23.068], [-6.565, 7.301, 19.689], [-3.307, 5.405, 21.402], [-3.306, 7.312, 23.074], [-3.273, 7.319, 19.726], [-4.955, 8.262, 21.403], [-4.955, 10.169, 23.074], [-4.991, 10.175, 19.726], [-0.008, 5.385, 21.371], [-0.008, 7.3, 23.052], [-0.008, 7.35, 19.744], [-1.668, 8.287, 21.413], [-1.653, 10.185, 23.068], [-1.695, 10.158, 19.688], [-0.0, 0.03, 17.1], [-4.135, -0.003, 17.109], [-0.0, 2.82, 17.134], [-4.113, 2.854, 17.11], [-2.111, 1.411, 17.102], [-6.245, 1.443, 17.253], [-2.002, 4.299, 17.253], [-6.136, -1.446, 17.104], [-6.185, 2.857, 15.185], [-2.062, 0.0, 15.185], [-6.185, 0.0, 15.185], [-2.062, 2.857, 15.185], [0.0, 1.428, 15.135], [-4.124, 1.428, 15.135], [0.0, 4.285, 15.135], [-4.124, -1.428, 15.135], [-4.124, 2.857, 13.142], [0.0, 0.0, 13.142], [-4.124, 0.0, 13.142], [0.0, 2.857, 13.142], [-6.185, -1.428, 13.162], [-2.062, 1.428, 13.162], [-6.185, 1.428, 13.162], [-2.062, 4.285, 13.162], [-2.062, 2.857, 11.141], [-6.185, 2.857, 11.141], [-2.062, 0.0, 11.141], [-6.185, 0.0, 11.141], [-4.124, -1.428, 11.128], [0.0, 1.428, 11.128], [-4.124, 1.428, 11.128], [0.0, 4.285, 11.128], [-8.247, 0.0, 9.118], [-4.124, 2.857, 9.118], [-8.247, 2.857, 9.118], [-4.124, 0.0, 9.118], [-2.062, 4.285, 9.143], [-6.185, -1.428, 9.143], [-2.062, 1.428, 9.143], [-6.185, 1.428, 9.143], [-6.185, 0.0, 7.042], [-2.062, 2.857, 7.042], [-6.185, 2.857, 7.042], [-2.062, 0.0, 7.042], [0.0, 4.285, 7.214], [-4.124, -1.428, 7.214], [0.0, 1.428, 7.214], [-4.124, 1.428, 7.214]]}}], "notes_on_the_results": {"notes": ["some of the sheet's atoms lie about a bond's length from the contact's, so mixed states may lie in its gap"]}, "run_times": ["starting structure from the learned potential PET-MAD, 2 runs (55 to 63 atoms): 36 to 37 s each on 16 vCPUs (AMD EPYC).", "r²SCAN+rVV10 relaxation in our DFT code, 2 runs (55 to 63 atoms): 362 to 404 s each on 16 vCPUs (AMD EPYC, Intel Xeon).", "r²SCAN+rVV10 single point in our DFT code, 2 runs (55 to 63 atoms): 224 to 555 s each on 16 vCPUs (Intel Xeon).", "r²SCAN+rVV10 single points on the whole and its two parts in our DFT code, 2 runs (55 to 63 atoms): 111 to 125 s each on 16 vCPUs (AMD EPYC)."]}